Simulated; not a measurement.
{"formula": "C10H7N3", "space_group": "P-1", "property": "electric field gradients and quadrupole couplings", "method": {"name": "r²SCAN+rVV10", "program": "dft", "known_error": "In our tests on 74 crystals, 83 quadrupole couplings of various elements lay typically 10% from the measured ones, and within 25% four times in five, though small ones can be far off."}, "notes": ["The gradients are for atoms at rest. Vzz is the tensor's principal value of largest size. A coupling is the size of eQVzz/h, for the isotope's tabulated quadrupole moment Q (Stone, IAEA, INDC(NDS)-0833, 2021). A site's number counts its element's sites in the structure's order.", "Our tests had no ²H, and no ¹⁴N in a molecule. Where water or a CH₃, NH₃ or NH₄ group turns, a measured coupling is an average, and can be far smaller.", "The remaining notes are on the crystal's structure and ground state.", "In a crystal of molecules, the gap in r²SCAN+rVV10 was typically 35 to 45% narrower than by G₀W₀ in our tests."], "caution": "Some of these results are doubtful; see the notes after them.", "structure": {"cell": {"a": 6.698, "b": 7.092, "c": 9.845, "alpha": 70.93, "beta": 71.3, "gamma": 64.24}, "sites": [["C", "2i", 0.0263, 0.2217, 0.3638], ["C", "2i", 0.0705, 0.2299, 0.0711], ["C", "2i", 0.1255, 0.7893, 0.8246], ["C", "2i", 0.1462, 0.7936, 0.6803], ["C", "2i", 0.2192, 0.2389, 0.2645], ["C", "2i", 0.2452, 0.2446, 0.1157], ["C", "2i", 0.2764, 0.254, 0.8375], ["C", "2i", 0.3006, 0.2563, 0.6872], ["C", "2i", 0.3466, 0.6977, 0.2329], ["C", "2i", 0.4524, 0.273, 0.8791], ["H", "2i", 0.0073, 0.2205, 0.4775], ["H", "2i", 0.2554, 0.7975, 0.8634], ["H", "2i", 0.2286, 0.6935, 0.1805], ["H", "2i", 0.2954, 0.8092, 0.5991], ["H", "2i", 0.2607, 0.8283, 0.2915], ["H", "2i", 0.3513, 0.2492, 0.2992], ["H", "2i", 0.3985, 0.5494, 0.3159], ["N", "2i", 0.0911, 0.2334, 0.9293], ["N", "2i", 0.3264, 0.258, 0.565], ["N", "2i", 0.4346, 0.2652, 0.0175]], "relaxed_in": "r²SCAN+rVV10", "starting_structure": "a measured one from the Crystallography Open Database"}, "values": {"sites": {"C1": {"Vzz_1e21_V_per_m2": 3.57, "asymmetry": 0.11}, "C2": {"Vzz_1e21_V_per_m2": 2.32, "asymmetry": 0.97}, "C3": {"Vzz_1e21_V_per_m2": 3.29, "asymmetry": 0.29}, "C4": {"Vzz_1e21_V_per_m2": 3.26, "asymmetry": 0.14}, "C5": {"Vzz_1e21_V_per_m2": 2.95, "asymmetry": 0.26}, "C6": {"Vzz_1e21_V_per_m2": 2.73, "asymmetry": 0.8}, "C7": {"Vzz_1e21_V_per_m2": -1.59, "asymmetry": 0.36}, "C8": {"Vzz_1e21_V_per_m2": -3.65, "asymmetry": 0.05}, "C9": {"Vzz_1e21_V_per_m2": 1.09, "asymmetry": 0.85}, "C10": {"Vzz_1e21_V_per_m2": 3.27, "asymmetry": 0.39}, "H1": {"Vzz_1e21_V_per_m2": 2.86, "asymmetry": 0.04, "isotope": "2H", "quadrupole_coupling_size_MHz": 0.198, "highest_NQR_line_MHz": 0.15}, "H2": {"Vzz_1e21_V_per_m2": 2.71, "asymmetry": 0.06, "isotope": "2H", "quadrupole_coupling_size_MHz": 0.187, "highest_NQR_line_MHz": 0.143}, "H3": {"Vzz_1e21_V_per_m2": 2.69, "asymmetry": 0.04, "isotope": "2H", "quadrupole_coupling_size_MHz": 0.186, "highest_NQR_line_MHz": 0.141}, "H4": {"Vzz_1e21_V_per_m2": 2.78, "asymmetry": 0.06, "isotope": "2H", "quadrupole_coupling_size_MHz": 0.192, "highest_NQR_line_MHz": 0.147}, "H5": {"Vzz_1e21_V_per_m2": 2.76, "asymmetry": 0.04, "isotope": "2H", "quadrupole_coupling_size_MHz": 0.191, "highest_NQR_line_MHz": 0.145}, "H6": {"Vzz_1e21_V_per_m2": 2.89, "asymmetry": 0.04, "isotope": "2H", "quadrupole_coupling_size_MHz": 0.2, "highest_NQR_line_MHz": 0.152}, "H7": {"Vzz_1e21_V_per_m2": 2.74, "asymmetry": 0.03, "isotope": "2H", "quadrupole_coupling_size_MHz": 0.189, "highest_NQR_line_MHz": 0.143}, "N1": {"Vzz_1e21_V_per_m2": -10.6, "asymmetry": 0.45, "Vzz_axis": "at 58° to its shortest bond (to C)", "isotope": "14N", "quadrupole_coupling_size_MHz": 5.22, "highest_NQR_line_MHz": 4.5}, "N2": {"Vzz_1e21_V_per_m2": -8.4, "asymmetry": 0.04, "Vzz_axis": "towards a neighbouring C", "isotope": "14N", "quadrupole_coupling_size_MHz": 4.15, "highest_NQR_line_MHz": 3.15}, "N3": {"Vzz_1e21_V_per_m2": -9.77, "asymmetry": 0.35, "Vzz_axis": "at 57° to its shortest bond (to C)", "isotope": "14N", "quadrupole_coupling_size_MHz": 4.83, "highest_NQR_line_MHz": 4.05}}}, "ground_state": {"method": "r²SCAN+rVV10", "program": "dft", "energy_above_hull_meV_per_atom": 245, "magnetic_order": "none"}, "notes_on_the_results": {"notes": ["By Löwdin's projections, N1's p orbital along the axis of Vzz holds 1.61 electrons, and the two across it 1.10 each on average; N2's p orbital along the axis of Vzz holds 1.49 electrons, and the two across it 1.10 each on average; N3's p orbital along the axis of Vzz holds 1.61 electrons, and the two across it 1.13 each on average. These counts move charge from anions to cations, so they compare only between sites with like neighbours, and to about 0.03 electron. In our tests such counts followed large changes of a gradient, but not always those of about 10%.", "Where the asymmetry is near 1, Vzz's sign and axis say little.", "The remaining notes are on the crystal's structure and ground state.", "Its volume ends 8% smaller than in the measured structure from which it began. The calculation leaves out thermal and zero-point expansion."]}, "run_times": {"this_property": ["r²SCAN+rVV10 single point with electric field gradients (40 atoms, 108 k-points): 19 s on 16 vCPUs (AMD EPYC).", "r²SCAN+rVV10 single point (40 atoms, 108 k-points): 21 s on 16 vCPUs (AMD EPYC).", "Together these used 11 vCPU-minutes."]}}